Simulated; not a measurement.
{"formula": "Nb2AuSn", "space_group": "I4/mmm", "property": "surface energy and work function", "of": {"face": "(0 0 1)", "termination": "half a plane of AuSn, with 2 Nb at 2.22 Å beneath it as cut"}, "method": {"name": "r²SCAN on a slab", "program": "dft", "known_error": "In our r²SCAN tests, work functions were 0.2 eV too low on average and up to 0.7 (37 faces of 16 crystals), and five elements' mean surface energies within 21% of measurement; compounds' are untested."}, "notes": ["The surface stress is rough: in our test on one face of a metal, it went from 0.8 to 1.9 N/m with the mesh and the thickness.", "The cut leaves half of one plane on each side, and a face that ends in a whole plane can have very different values.", "The cut breaks 24.3 Nb–Au (3.01 Å), 24.3 Nb–Sn (3.01 Å) and 12.1 Au–Sn (2.87 Å) bonds per nm², for the two new faces together.", "The slab is bare and stoichiometric. A learned potential (PET-OMat) chose its cut and starting positions, from which r²SCAN relaxed it. A reconstruction may have been missed, and no other thickness was tried.", "The values leave out spin–orbit coupling."], "values": {"surface_energy_J_per_m2": 2.01, "work_function_eV": 4.72, "tensile_surface_stress_averaged_over_directions_N_per_m": 2.2, "outer_atoms_move_out_from_slab_middle_A": {"Sn": -0.07, "Au": -0.3}}, "structure": {"cell": {"a": 4.06, "c": 8.867}, "sites": [["Nb", "4d", 0, 0.5, 0.25], ["Au", "2a", 0, 0, 0], ["Sn", "2b", 0, 0, 0.5]], "relaxed_in": "r²SCAN", "starting_structure": "a calculated one from the Alexandria database", "slab": {"atoms": 32, "thickness_A": 17.7, "surface_cell": {"a": 5.74, "b": 5.74, "gamma": 90.0}}}, "ground_state": {"method": "r²SCAN", "program": "dft", "energy_above_hull_meV_per_atom": 0, "magnetic_order": "none"}, "notes_on_the_results": {"notes": ["Another cut of this face gives 2.08 J/m², as the mean of its two sides."]}, "run_times": {"this_property": ["The learned potential PET-OMat, first guess at the structure, which DFT may not use (4 atoms): 7 s on 4 vCPUs (Intel Xeon).", "The learned potential PET-OMat, screening and relaxations of candidate slabs, 3 runs (at most 112 atoms): from 24 s (1 face) to 1.8 min (13 faces) on 16 vCPUs (AMD EPYC), summing to 2.6 min.", "r²SCAN relaxation in a fixed cell, 5 runs (cell with vacuum): from 23 s (16 atoms, 81 k-points, 5 steps) to 2.5 min (32 atoms, 35 k-points, 7 steps) on 16 vCPUs (Intel Xeon), summing to 5.0 min.", "r²SCAN single point, 7 runs: from 27 s (8 atoms, 1,500 k-points) to 81 s (32 atoms, 100 k-points, cell with vacuum) on 16 vCPUs (Intel Xeon), summing to 6.0 min.", "r²SCAN single point, 3 runs (4 atoms): from 46 s (2,940 k-points) to 68 s (2,970 k-points) on 4 vCPUs (Intel Xeon), summing to 2.7 min.", "Together these used 3.8 vCPU-hours.", "These runs were for 5 cuts of its faces together."]}}